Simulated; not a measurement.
{"formula": "Cs3Ta(O2)4", "space_group": "I-42m", "property": "band gap under pressure", "method": {"name": "r²SCAN, from cells of slightly less and more volume with the shape and atoms relaxed, at 0 K", "program": "dft", "known_error": "In our tests of r²SCAN on nine mostly stiff crystals without moments, the gap's dE/d ln V was on average 1.0 eV from the measured one and its dE/dP 7 meV per GPa, though a soft crystal's error per GPa can be many times that."}, "notes": ["The slopes leave out spin–orbit coupling, which can change them.", "The remaining notes are on the crystal's structure and ground state.", "In a wide-gap oxide of Ti, V, Nb, Ta, Mo or W, the gap in r²SCAN is typically 0 to 15% below the measured edge of absorption, by our tests."], "values": {"gap_slope_with_pressure_meV_per_GPa": 75.9, "gap_slope_with_log_volume_eV": -2.27, "least_direct_gap_slope_with_log_volume_eV": -2.46, "hydrostatic_bulk_modulus_GPa": 29.9}, "structure": {"cell": {"a": 7.435, "c": 8.292}, "sites": [["Cs", "2a", 0, 0, 0], ["Cs", "4d", 0, 0.5, 0.25], ["Ta", "2b", 0, 0, 0.5], ["O", "8i", 0.1294, 0.1294, 0.3227], ["O", "8i", 0.1953, 0.1953, 0.4821]], "relaxed_in": "r²SCAN", "starting_structure": "a calculated one from the Materials Project"}, "ground_state": {"method": "r²SCAN", "program": "dft", "energy_above_hull_meV_per_atom": 102, "band_gap_eV": 3.9, "band_gap_with_spin_orbit_eV": 3.9, "magnetic_order": "none"}, "notes_on_the_results": {"notes": ["With 2% less and more volume (steps of 0.02 in ln V), and the shape and atoms relaxed, the pressure changes by +0.63 and −0.56 GPa, which is a bulk modulus of 29.9 GPa. Each 1% of volume changes a by 0.24% and c by 0.51%.", "The r²SCAN gap changes by +45 meV when squeezed and by −46 meV when stretched, so dE/d ln V is −2.27 eV and dE/dP is 75.9 meV per GPa.", "The least direct gap changes by +49 meV when squeezed and by −49 meV when stretched, so its dE/d ln V is −2.46 eV and its dE/dP is 82.1 meV per GPa."]}, "run_times": {"this_property": ["r²SCAN relaxation in a fixed cell, 5 runs (12 atoms, 192 k-points): from 6 s (1 step) to 12 s (4 steps) on 16 vCPUs (AMD EPYC), summing to 43 s.", "r²SCAN single point with band energies, 3 runs (12 atoms, 45 k-points, bands at 40 k-points): 18 to 19 s each on 4 vCPUs (AMD EPYC), summing to 56 s.", "Together these used 15 vCPU-minutes."]}}